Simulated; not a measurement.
{"formula": "YRuZn4", "space_group": "F-43m", "property": "phonon-limited electrical resistivity", "method": {"name": "An attempt at harmonic phonons and their coupling to each spin's electrons by linear response in PBEsol, without spin–orbit coupling", "program": "dft", "known_error": "It leaves out magnons and disorder of the spins, and in our tests it gave 0.24 to 0.79 times the measured resistivities of seven magnets that are ordered at 300 K, and Fe's current a polarisation of 21%, against 77% measured in a film (arXiv:2412.20531)."}, "notes": ["It's in PBEsol since we don't run r²SCAN's linear response on magnets."], "caution": "The crystal's structure or ground state is in some doubt; see the notes after the results.", "values": {"resistivity_300K_microohm_cm": null}, "structure": {"cell": {"a": 7.178}, "sites": [["Y", "4a", 0, 0, 0], ["Ru", "4c", 0.25, 0.25, 0.25], ["Zn", "16e", 0.6233, 0.6233, 0.6233]], "relaxed_in": "r²SCAN", "starting_structure": "a calculated one from the Alexandria database"}, "ground_state": {"method": "r²SCAN", "program": "dft", "energy_above_hull_meV_per_atom": 0, "magnetic_order": "ferromagnetic", "kind_of_order_is_decided_in_this_method": false}, "notes_on_the_results": {"notes": ["No value is given. PBEsol loses its moments, so the response would be of another state than the ground state's. Either state may be the real one.", "The remaining notes are on the crystal's structure and ground state.", "The magnetic order is undecided, since the lowest states are too close to rank with confidence. DFT often gives a metal weak moments that the real one lacks, so this one's may not be real.", "The ground state leaves out spin–orbit coupling, which is strong on Ru, and can change or remove the moments, and with them the order and any gap."]}, "run_times": {"this_property": ["PBEsol single point, 3 runs (6 atoms): from 3 s (5×5×5 k-mesh, spin-polarised) to 6 s (1,024 k-points, spin-polarised) on 4 vCPUs (AMD EPYC), summing to 14 s.", "PBEsol relaxation (6 atoms, 432 k-points, 5 steps): 4 s on 4 vCPUs (AMD EPYC).", "Together these used 72 vCPU-seconds."]}}